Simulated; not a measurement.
{"formula": "Mo3Si", "space_group": "Pm-3n", "property": "relaxed structure and ground state", "method": {"name": "RPBE", "program": "dft", "in_general": "The crystal is relaxed with density functional theory in a plane-wave PAW code, using RPBE, a GGA functional, with spin. DFT starts from a learned potential's guess (PET-MAD or PET-OMat) where that lies near the starting structure, and from the starting structure too where the guess goes far. A few collinear magnetic orders are tried wherever a moment survives, and the relaxation keeps the starting symmetry unless such an order lowers it. All this is at 0 K, for perfectly ordered crystals, without zero-point energy, spin–orbit coupling, a Hubbard U or long-range dispersion forces."}, "structure": {"cell": {"a": 4.928}, "sites": [["Mo", "6c", 0.25, 0, 0.5], ["Si", "2a", 0, 0, 0]], "relaxed_in": "RPBE", "starting_structure": "a measured one from the Crystallography Open Database", "before_relaxation": {"space_group": "Pm-3n", "cell": {"a": 4.889}, "sites": [["Mo", "6c", 0.25, 0, 0.5], ["Si", "2a", 0, 0, 0]]}}, "values": {"volume_Å3_per_atom": 14.96, "density_g_per_cm3": 8.77, "formation_energy_eV_per_atom": -0.306, "band_gap_eV": 0.0, "magnetic_order": "none"}, "measured": ["Measured at an unlisted temperature: a = 4.889 Å (Dopovidi Akademii Nauk Ukrains'koi RSR, Seriya A: Fiziko-Tekhnichni ta Matematichni Nauki, page 553, 1970; COD 1539541). The relaxed volume is 2.4% larger."], "notes_on_the_results": {"notes": ["Relaxed Mo₃Si: space group Pm-3n, 8 atoms in the primitive cell, 14.96 Å³ per atom, 8.77 g/cm³", "Neighbours: Mo has 10 Mo (2 at 2.46 and 8 at 3.02 Å) and 4 Si at 2.75 Å. Si has 12 Mo at 2.75 Å [icosahedron].", "Formation energy: −0.306 eV per atom, from bcc Mo (space group Im-3m) and Si (space group Fd-3m).", "Magnetism: no moments. No lower state came from starting with parallel spins.", "Band gap (RPBE): none, so it is a metal. The density of states at the Fermi level, averaged over about 0.1 eV, is 0.46 per eV per atom."]}, "run_times": {"this_calculation": ["RPBE single point, 5 runs (8 atoms): from 3 s (256 k-points, light settings) to 7 s (256 k-points, spin-polarised, light settings) on 4 vCPUs (Intel Xeon), summing to 25 s.", "RPBE relaxation (8 atoms, 500 k-points, 5 steps): 8 s on 4 vCPUs (Intel Xeon).", "RPBE single point with band energies (8 atoms, 500 k-points, bands at 100 k-points): 31 s on 4 vCPUs (Intel Xeon).", "Together these used 4.3 vCPU-minutes."]}}